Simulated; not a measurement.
{"formula": "Ni12Sn3As", "space_group": "P4/mmm", "property": "orbital make-up of the electronic states", "method": {"name": "r²SCAN, with Löwdin's projections of the states", "program": "our DFT code", "known_error": "In our tests on 61 crystals, our DFT code and VASP agreed within 0.05 eV on a centre and 1 point on a share nine times in ten, but another choice of orbitals often changes a share by 10 to 60% of itself, and typically moves a centre by 0.1 eV, or by 0.3 for an early metal's d and 0.7 for a metal's p."}, "notes": ["Our DFT code projects the states on free atoms' orbitals, made orthogonal by Löwdin's method, and our own script averages over energy, so counts and shares are approximate.", "A shell's centre is the mean energy of the middle 80% of its filled states, over all its element's atoms, and its marks are the means around their 10% and 90% points. Its count includes its share of the bonds, so a formally empty shell has one too.", "Energies are from the Fermi level, and states are counted down to −12 eV, or −17 for Sn 5s, Sn 5p, As 4s and As 4p. A shell may have gaps between its marks, so its centre is a mean and needn't be a level. Weight in a distant band can pull a mark far out, and the centre too.", "Densities of states are of both spins, and are converged to about 5%, except beside narrow peaks and in dips. Those at the Fermi level are averaged over about 0.1 eV, so beside a steep edge they take in its tail.", "The rest of the states lies in shells that aren't named, such as most elements' outer s, or in no orbital, as between the atoms. Most metals' empty p shells aren't projected on, so their neighbours' counts and shares take in part of that weight.", "These states are calculated without spin–orbit coupling, which would split Sn 5p."], "values": {"filled_shells": {"Ni 3d": {"electrons_per_atom": 8.9, "centre_eV": -1.91, "lower_mark_eV": -3.7, "upper_mark_eV": -0.7}, "Sn 5s": {"electrons_per_atom": 1.5, "centre_eV": -8.68, "lower_mark_eV": -10.8, "upper_mark_eV": -3.1}, "Sn 5p": {"electrons_per_atom": 2.9, "centre_eV": -4.69, "lower_mark_eV": -7.4, "upper_mark_eV": -2.3}, "As 4s": {"electrons_per_atom": 1.7, "centre_eV": -12.71, "lower_mark_eV": -14.0, "upper_mark_eV": -5.3}, "As 4p": {"electrons_per_atom": 3.7, "centre_eV": -5.81, "lower_mark_eV": -7.7, "upper_mark_eV": -3.0}}, "states_at_the_fermi_level_per_eV_per_atom": 0.35, "mean_states_per_eV_per_atom_in_ranges_from_the_fermi_level": {"−1.5 to 0 eV": 2.07, "−0.3 to 0 eV": 0.61, "0 to 0.3 eV": 0.43, "0 to 1.5 eV": 0.46}, "shares_at_the_fermi_level_percent": {"Ni 3d": 85, "Sn 5p": 6, "As 4p": 5, "the rest": 3}, "states_at_the_fermi_level_per_eV_per_atom_of_its_element": {"Ni 3d": 0.39, "Sn 5s": 0.003, "Sn 5p": 0.11, "As 4s": 0.009, "As 4p": 0.3}}, "structure": {"cell": {"a": 3.658, "c": 14.577}, "sites": [["Ni", "1a", 0, 0, 0], ["Ni", "1b", 0, 0, 0.5], ["Ni", "2g", 0, 0, 0.2567], ["Ni", "4i", 0, 0.5, 0.1276], ["Ni", "4i", 0, 0.5, 0.3846], ["Sn", "1c", 0.5, 0.5, 0], ["Sn", "2h", 0.5, 0.5, 0.254], ["As", "1d", 0.5, 0.5, 0.5]], "relaxed_in": "r²SCAN", "starting_structure": "a calculated one from the Alexandria database"}, "ground_state": {"method": "r²SCAN", "program": "our DFT code", "energy_above_hull_meV_per_atom": 22, "magnetic_order": "none"}, "notes_on_the_results": {"notes": ["Within 1.5 eV of the Fermi level the density of states, per eV and atom and averaged over about 0.1 eV, is highest (4.03) at −1.25 eV. It stays above half of that from −1.58 to −0.78 eV, which reaches beyond those 1.5 eV. Within 1.5 eV of the Fermi level it is lowest (0.27) at the upper end of that range."]}, "run_times": {"this_property": ["Our DFT code, r²SCAN single point with density of states (16 atoms, 300 k-points, 1,620-point k-mesh for the density of states): 66 s on 16 vCPUs (Intel Xeon)."]}}